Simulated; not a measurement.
{"formula": "Ca2SnSbN", "space_group": "P4/mmm", "property": "orbital make-up of the electronic states", "method": {"name": "r²SCAN, with Löwdin's projections of the states", "program": "our DFT code", "known_error": "In our tests on 61 crystals, our DFT code and VASP agreed within 0.05 eV on a centre and 1 point on a share nine times in ten, but another choice of orbitals often changes a share by 10 to 60% of itself, and typically moves a centre by 0.1 eV, or by 0.3 for an early metal's d and 0.7 for a metal's p."}, "notes": ["Our DFT code projects the states on free atoms' orbitals, made orthogonal by Löwdin's method, and our own script averages over energy, so counts and shares are approximate.", "A shell's centre is the mean energy of the middle 80% of its filled states, over all its element's atoms, and its marks are the means around their 10% and 90% points. Its count includes its share of the bonds, so a formally empty shell has one too.", "What a shell has below the lowest energy that is counted, as in the 2s bands of N, O and F, is left out, so its count can be short.", "Energies are from the Fermi level, and states are counted down to −12 eV, or −17 for Sn 5s and Sb 5s. A shell may have gaps between its marks, so its centre is a mean and needn't be a level. Weight in a distant band can pull a mark far out, and the centre too.", "Densities of states are of both spins, and are converged to about 5%, except beside narrow peaks and in dips. Those at the Fermi level are averaged over about 0.1 eV, so beside a steep edge they take in its tail.", "The rest of the states lies in shells that aren't named, such as most elements' outer s, or in no orbital, as between the atoms. Most metals' empty p shells aren't projected on, so their neighbours' counts and shares take in part of that weight.", "The empty d shell of Ca is projected on for the shares, and not for the counts.", "The d shell of Ca is wide enough to take in part of the neighbours' states, so its weight at the Fermi level can be too high.", "These states are calculated without spin–orbit coupling, which would split Sb 5p and Sn 5p."], "values": {"filled_shells": {"Sn 5s": {"electrons_per_atom": 1.7, "centre_eV": -6.82, "lower_mark_eV": -10.9, "upper_mark_eV": -1.3}, "Sn 5p": {"electrons_per_atom": 2.2, "centre_eV": -3.26, "lower_mark_eV": -7.0, "upper_mark_eV": -0.5}, "Sb 5s": {"electrons_per_atom": 1.8, "centre_eV": -9.6, "lower_mark_eV": -10.2, "upper_mark_eV": -6.1}, "Sb 5p": {"electrons_per_atom": 4.3, "centre_eV": -2.72, "lower_mark_eV": -4.6, "upper_mark_eV": -1.4}, "N 2p": {"electrons_per_atom": 4.5, "centre_eV": -3.12, "lower_mark_eV": -5.8, "upper_mark_eV": -1.6}}, "states_at_the_fermi_level_per_eV_per_atom": 0.21, "mean_states_per_eV_per_atom_in_ranges_from_the_fermi_level": {"−1.5 to 0 eV": 0.23, "−0.3 to 0 eV": 0.17, "0 to 0.3 eV": 0.25, "0 to 1.5 eV": 0.29}, "shares_at_the_fermi_level_percent": {"Sn 5p": 39, "N 2p": 19, "Ca 3d": 18, "Sb 5p": 8, "Sn 5s": 6, "Sb 5s": 5, "the rest": 6}, "states_at_the_fermi_level_per_eV_per_atom_of_its_element": {"Ca 3d": 0.095, "Sn 5s": 0.065, "Sn 5p": 0.41, "Sb 5s": 0.05, "Sb 5p": 0.081, "N 2p": 0.21}}, "structure": {"cell": {"a": 4.916, "c": 4.636}, "sites": [["Ca", "2e", 0, 0.5, 0.5], ["Sn", "1a", 0, 0, 0], ["Sb", "1c", 0.5, 0.5, 0], ["N", "1b", 0, 0, 0.5]], "relaxed_in": "r²SCAN", "starting_structure": "a calculated one from the Alexandria database"}, "ground_state": {"method": "r²SCAN", "program": "our DFT code", "energy_above_hull_meV_per_atom": 123, "magnetic_order": "none"}, "notes_on_the_results": {"notes": ["Within 1.5 eV of the Fermi level the density of states, per eV and atom and averaged over about 0.1 eV, is highest (0.42) at the upper end of that range. Within 1.5 eV of the Fermi level it is lowest (0.15) at −0.25 eV."]}, "run_times": {"this_property": ["Our DFT code, r²SCAN single point with density of states, 2 runs (5 atoms, 392 k-points, 14×14×14 k-mesh for the density of states): 51 s each on 4 vCPUs (Intel Xeon).", "Of these, the runs added for the analysis of the shells (methods run: r²SCAN) used 3.4 vCPU-minutes.", "Of these, the runs added for the analysis of the Fermi level (methods run: r²SCAN) used 3.4 vCPU-minutes.", "A calculation may also rest on runs that weren't added for it."]}}